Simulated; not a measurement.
{"formula": "ZnInGaO4", "space_group": "R3m", "property": "a dopant's or impurity's charge states, levels and formation energy", "of": {"defect": "Rh on Ga's site"}, "series": ["Guests on Ga's site in ZnInGaO4 (R3m)", "Rh on Ga's site in different crystals"], "results": {"r²SCAN": {"method": {"name": "r²SCAN supercell at one k-point, searched from several starting structures in PBEsol, corrected for its size, and set against HSE06's band edges, with the energies of the states that are stable or nearly so from a larger supercell of 175 atoms", "program": "VASP 6.6.1 for the supercells and the alignment of the band edges, and our DFT code for the host's permittivities, gap in HSE06 and competing phases, with our own scripts for the search, the relaxations and the size correction", "known_error": "As it's run here, against 33 measured levels of 4d and 5d metals on a site (21 in Si or Ge), this method was 0.18 eV off on average, or 14% of the gap (35% at worst), and mostly too high, where guessing mid-gap is 26% off. Any that it didn't find in the gap (5) count as at its edge. That passed our mark. The tests of the method as it's run here weren't blind: the calculation, and our rules for which values count, were refined after results on those cases had been seen, though nothing was fitted to them. Formation energies were checked only for 8 interstitial 3d metals in Si, and were 0.43 eV (16%) from measured ones on average, and mostly too low.", "formation_energies": "They are VASP's, all lowered by 0.03 eV, which is our DFT code's difference from it on single points at a charge of 0, each with its own elements. That is because VASP's PAW files here are lighter."}, "values": {"host_band_gap_in_HSE06_eV": 3.03, "stable_charges": [2, 1, 0, -1], "transition_levels": [{"charges": "+2/+1", "above_valence_band_eV": 0.71, "below_conduction_band_eV": 2.32}, {"charges": "+1/0", "above_valence_band_eV": 1.46, "below_conduction_band_eV": 1.57}, {"charges": "0/-1", "above_valence_band_eV": 2.88, "below_conduction_band_eV": 0.15}], "formation_energy_with_fermi_level_at_valence_band_top_eV": {"+2": -0.3, "+1": 0.41, "0": 1.88, "-1": 4.75, "-2": 8.56}, "formation_energy_with_fermi_level_in_mid_gap_eV": 1.88, "growth_for_these_energies": {"favours_the_defect": "most", "chemical_potentials_from_elements_at_0_K_eV": {"Rh": -0.89, "Ga": -3.76}, "in_equilibrium_with": ["the phases into which the crystal would decompose, in its place", "solid Zn₂Ga₃RhO₈ (structure from our own calculations)", "solid ZnGa₂O₄ from the Materials Project"]}, "unpaired_electrons": {"+2": 4, "+1": 3, "0": 2, "-1": 1}, "capture_of_a_carrier": {"charge_before": 1, "captures": "electron", "zero_phonon_line_eV": 1.57, "relaxation_energy_eV": 0.61, "mean_phonon_energy_meV": 68, "huang_rhys_factor": 9.0, "classical_barrier_to_nonradiative_capture_eV": 0.37, "emission_peak_if_radiative_eV": 0.96, "emission_width_at_300_K_eV": 0.52}}, "bader_charges": {"method": "Bader's partition of r²SCAN's density in our DFT code, on VASP's structures and spins, in units of e. They are usually much smaller than formal charges.", "by_the_cell's_charge": {"+2": {"guest": 1.73, "atom_that_it_replaces": 1.99, "nearest_neighbours": [{"element": "O", "count": 5, "mean_charge": -1.1, "in_the_perfect_crystal": -1.33}]}, "+1": {"guest": 1.6, "atom_that_it_replaces": 1.99, "nearest_neighbours": [{"element": "O", "count": 5, "mean_charge": -1.16, "in_the_perfect_crystal": -1.33}]}, "0": {"guest": 1.37, "atom_that_it_replaces": 1.99, "nearest_neighbours": [{"element": "O", "count": 5, "mean_charge": -1.22, "in_the_perfect_crystal": -1.33}]}, "−1": {"guest": 1.0, "atom_that_it_replaces": 1.99, "nearest_neighbours": [{"element": "O", "count": 5, "mean_charge": -1.26, "in_the_perfect_crystal": -1.33}]}}}, "second_code": {"method": "Our DFT code repeated the stable states in r²SCAN as single points on VASP's structures and spins, with its own PAW files and its own energies of the elements. It then searched each for a lower electronic state, with the spin free and the atoms held. The structures, the band edges, any change in a larger supercell and any hydrogen-like estimate are taken from the first calculation, so those aren't checked.", "levels_above_valence_band": {"(+2/+1)": {"VASP_eV": 0.71, "dft_eV": 0.74, "difference_as_percent_of_the_gap": 1.1}, "(+1/0)": {"VASP_eV": 1.46, "dft_eV": 1.47, "difference_as_percent_of_the_gap": 0.3}, "(0/−1)": {"VASP_eV": 2.88, "dft_eV": 2.87, "difference_as_percent_of_the_gap": -0.1}}, "formation_energy_from_the_elements_in_mid_gap": {"VASP_eV": 4.78, "dft_eV": 4.75, "difference_as_percent": -0.6}, "search_by_charge": {"+2": "It found no state more than 0.05 eV lower.", "+1": "It found no state more than 0.05 eV lower.", "0": "It found no state more than 0.05 eV lower.", "−1": "It found no state more than 0.05 eV lower."}}}, "HSE06": {"method": {"name": "HSE06 supercell at one k-point, with the atoms relaxed from where r²SCAN left them after a search in PBEsol, and corrected for its size, with r²SCAN's changes of energy in a larger supercell of 175 atoms", "program": "Our DFT code, after the semilocal runs in VASP 6.6.1, with our own scripts for the search, the relaxations and the size correction", "known_error": "As it's run here, against 33 measured levels of 4d and 5d metals on a site (21 in Si or Ge), this method was 0.12 eV off on average, or 10% of the gap (32% at worst), and mostly too high, where guessing mid-gap is 26% off. Any that it didn't find in the gap (6) count as at its edge. That passed our mark. The tests of the method as it's run here weren't blind: the calculation, and our rules for which values count, were refined after results on those cases had been seen, though nothing was fitted to them."}, "values": {"host_band_gap_eV": 3.06, "stable_charges": [2, 1, 0, -1], "transition_levels": [{"charges": "+2/+1", "above_valence_band_eV": 0.17, "below_conduction_band_eV": 2.88}, {"charges": "+1/0", "above_valence_band_eV": 1.07, "below_conduction_band_eV": 1.99}, {"charges": "0/-1", "above_valence_band_eV": 2.81, "below_conduction_band_eV": 0.24}], "capture_of_a_carrier": {"charge_before": 1, "captures": "electron", "zero_phonon_line_eV": 1.99, "relaxation_energy_eV": 0.76, "mean_phonon_energy_meV": 75, "huang_rhys_factor": 10.0, "classical_barrier_to_nonradiative_capture_eV": 0.5, "emission_peak_if_radiative_eV": 1.23, "emission_width_at_300_K_eV": 0.59}}}, "DD-RSH-CAM": {"method": {"name": "DD-RSH-CAM supercell at one k-point, with the atoms relaxed from where r²SCAN left them after a search in PBEsol, and corrected for its size, with r²SCAN's changes of energy in a larger supercell of 175 atoms", "program": "Our DFT code, after the semilocal runs in VASP 6.6.1, with our own scripts for the search, the relaxations and the size correction", "known_error": "As it's run here, against 31 measured levels of 4d and 5d metals on a site (21 in Si or Ge), this method was 0.17 eV off on average, or 13% of the gap (32% at worst), and mostly too high, where guessing mid-gap is 25% off. Any that it didn't find in the gap (6) count as at its edge. That passed our mark. It gave no value for 2 more. The tests of the method as it's run here weren't blind: the calculation, and our rules for which values count, were refined after results on those cases had been seen, though nothing was fitted to them."}, "values": {"host_band_gap_eV": 4.49, "stable_charges": [2, 1, 0, -1], "transition_levels": [{"charges": "+2/+1", "above_valence_band_eV": 0.86, "below_conduction_band_eV": 3.63}, {"charges": "+1/0", "above_valence_band_eV": 1.87, "below_conduction_band_eV": 2.61}, {"charges": "0/-1", "above_valence_band_eV": 3.81, "below_conduction_band_eV": 0.68}], "capture_of_a_carrier": {"charge_before": 1, "captures": "electron", "zero_phonon_line_eV": 2.61, "relaxation_energy_eV": 0.86, "mean_phonon_energy_meV": 78, "huang_rhys_factor": 11.1, "classical_barrier_to_nonradiative_capture_eV": 0.89, "emission_peak_if_radiative_eV": 1.75, "emission_width_at_300_K_eV": 0.64}}}}, "agreement": "The functionals r²SCAN, HSE06 and DD-RSH-CAM agree that this defect can turn positive (a donor level) or negative (an acceptor level), and that it is stable at a charge of +2, +1, 0 and −1. A level counts here however deep it is, and needn't dope the crystal. Of the levels that can be compared, (+2/+1) differs most: r²SCAN, HSE06 and DD-RSH-CAM put it 23%, 6% and 19% of the way up their gaps, and differ by 17% of the gap. These results aren't independent: the hybrids start from r²SCAN's structures and spins, or from each other's, and try no other charge, and r²SCAN takes HSE06's band edges.", "formation_energy_from_the_elements_in_mid_gap": {"about": "The guest comes from its element at 0 K, and any atom that it replaces returns to its own, so no compound limits their chemical potentials. The Fermi level is in the middle of HSE06's gap, and each method has its own lowest charge there. The elements have r²SCAN's structures and magnetic orders in each method, but for weak moments and moves worth under 0.05 eV, and any change that r²SCAN found in a larger supercell is added in each. Unless it's noted otherwise, the r²SCAN and rev-vdW-DF2 values are VASP's, shifted by our DFT code's difference from it on single points in r²SCAN. The HSE06 value comes from the same code and supercells as its levels, with no dispersion forces. The rev-vdW-DF2 value comes from single points in VASP on r²SCAN's structures and spins, at each charge within 0.5 eV of the lowest in r²SCAN. HSE06's and rev-vdW-DF2's formation energies haven't been checked against measurements. The charge in mid-gap is 0 in r²SCAN, 0 in HSE06, +1 in rev-vdW-DF2. HSE06's value rests on elemental Rh, and a hybrid is poorly suited to a metal with partly filled d bands.", "r²SCAN": {"program": "VASP, shifted towards our DFT code", "charge": 0, "energy_eV": 4.75}, "HSE06": {"program": "our DFT code", "charge": 0, "energy_eV": 4.3, "by_charge_with_fermi_level_at_valence_band_top_eV": {"+2": 3.06, "+1": 3.23, "0": 4.3, "−1": 7.12}}, "rev-vdW-DF2": {"program": "VASP, shifted towards our DFT code", "charge": 1, "energy_eV": 4.84}, "agreement": {"on_the_sign": "they agree", "spread_eV": 0.54, "spread_as_percent_of_the_mean_size": 12}}, "explaining_quantities": {"about": "These are for the first supercell, and the charges that came out stable, except those whose energy is only an estimate. Each functional relaxes from the last one's structure, and stops once it's predicted to gain under 8 meV more (16 in r²SCAN, after its first step), so distances may be a few hundredths of an Å off its own minimum, or still the last one's. One k-point can split bonds that should be equal, by as much as 6% for a soft centre in a narrow gap, and so a splitting of that size doesn't show a real distortion. A guest's move off its site may be false too. Orbitals are Kohn–Sham ones at the supercell's one k-point, which misses the band edges, and count from that functional's own valence-band top with no correction for the cell's charge, so they aren't transition levels. The nearest atoms needn't all be bonded.", "host_band_edges_on_r²SCAN's_structure_with_the_mean_potentials_aligned": {"r²SCAN": {"valence_band_top_eV": 0.0, "conduction_band_bottom_eV": 1.76}, "HSE06": {"valence_band_top_eV": -0.96, "conduction_band_bottom_eV": 2.07}}, "host_static_permittivity_in_r²SCAN_principal_values": [9.4, 9.4, 13.0], "r²SCAN": {"moments_and_shares": "within VASP's atomic spheres", "nearest_atoms_of_the_replaced_atom_Å": {"O": [1.91, 1.91, 1.91, 1.95, 1.97]}, "by_charge": {"+2": {"nearest_atoms_Å": {"O": [1.92, 1.94, 1.97, 1.97, 1.97]}, "guest_off_its_site_Å": 0.01, "largest_move_of_a_host_atom_Å": 0.09, "the_cell's_moment_μB": 4, "moment_on_the_guest_μB": 2.09, "highest_filled_orbital": {"eV": -0.26, "percent_on_the_guest": 2}, "lowest_empty_orbital": {"eV": 0.26, "percent_on_the_guest": 50}}, "+1": {"nearest_atoms_Å": {"O": [1.94, 1.97, 1.99, 2.01, 2.02]}, "guest_off_its_site_Å": 0.08, "largest_move_of_a_host_atom_Å": 0.11, "the_cell's_moment_μB": 3, "moment_on_the_guest_μB": 1.93, "highest_filled_orbital": {"eV": 0.21, "percent_on_the_guest": 50}, "lowest_empty_orbital": {"eV": 0.68, "percent_on_the_guest": 58}}, "0": {"nearest_atoms_Å": {"O": [2.02, 2.03, 2.03, 2.03, 2.04]}, "guest_off_its_site_Å": 0.01, "largest_move_of_a_host_atom_Å": 0.12, "the_cell's_moment_μB": 2, "moment_on_the_guest_μB": 1.49, "highest_filled_orbital": {"eV": 0.75, "percent_on_the_guest": 62}, "lowest_empty_orbital": {"eV": 1.75, "percent_on_the_guest": 73}}, "-1": {"nearest_atoms_Å": {"O": [2.04, 2.07, 2.07, 2.07, 2.22]}, "guest_off_its_site_Å": 0.25, "largest_move_of_a_host_atom_Å": 0.28, "the_cell's_moment_μB": 1, "moment_on_the_guest_μB": 0.79, "highest_filled_orbital": {"eV": 1.66, "percent_on_the_guest": 79}, "lowest_empty_orbital": {"eV": 2.76, "percent_on_the_guest": 33}}}}, "HSE06": {"moments_and_shares": "Hirshfeld's and Voronoi's, in our DFT code", "nearest_atoms_of_the_replaced_atom_Å": {"O": [1.91, 1.91, 1.91, 1.95, 1.97]}, "by_charge": {"+2": {"nearest_atoms_Å": {"O": [1.87, 1.9, 1.94, 1.94, 1.94]}, "guest_off_its_site_Å": 0.0, "largest_move_of_a_host_atom_Å": 0.1, "the_cell's_moment_μB": 4, "moment_on_the_guest_μB": 2.16, "highest_filled_orbital": {"eV": -0.23, "percent_on_the_guest": 2}, "lowest_empty_orbital": {"eV": 1.33, "percent_on_the_guest": 47}}, "+1": {"nearest_atoms_Å": {"O": [1.91, 1.94, 1.95, 1.99, 2.0]}, "guest_off_its_site_Å": 0.08, "largest_move_of_a_host_atom_Å": 0.08, "the_cell's_moment_μB": 3, "moment_on_the_guest_μB": 1.92, "highest_filled_orbital": {"eV": 0.13, "percent_on_the_guest": 32}, "lowest_empty_orbital": {"eV": 1.96, "percent_on_the_guest": 57}}, "0": {"nearest_atoms_Å": {"O": [2.0, 2.02, 2.02, 2.02, 2.02]}, "guest_off_its_site_Å": 0.0, "largest_move_of_a_host_atom_Å": 0.11, "the_cell's_moment_μB": 2, "moment_on_the_guest_μB": 1.48, "highest_filled_orbital": {"eV": 0.69, "percent_on_the_guest": 47}, "lowest_empty_orbital": {"eV": 3.4, "percent_on_the_guest": 64}}, "-1": {"nearest_atoms_Å": {"O": [2.03, 2.04, 2.07, 2.07, 2.22]}, "guest_off_its_site_Å": 0.21, "largest_move_of_a_host_atom_Å": 0.26, "the_cell's_moment_μB": 1, "moment_on_the_guest_μB": 0.81, "highest_filled_orbital": {"eV": 1.79, "percent_on_the_guest": 70}, "lowest_empty_orbital": {"eV": 4.16, "percent_on_the_guest": 6}}}}, "DD-RSH-CAM": {"moments_and_shares": "Hirshfeld's and Voronoi's, in our DFT code", "nearest_atoms_of_the_replaced_atom_Å": {"O": [1.91, 1.91, 1.91, 1.95, 1.96]}, "by_charge": {"+2": {"nearest_atoms_Å": {"O": [1.84, 1.86, 1.94, 1.95, 1.95]}, "guest_off_its_site_Å": 0.01, "largest_move_of_a_host_atom_Å": 0.13, "the_cell's_moment_μB": 4, "moment_on_the_guest_μB": 2.31, "highest_filled_orbital": {"eV": -0.18, "percent_on_the_guest": 0}, "lowest_empty_orbital": {"eV": 2.94, "percent_on_the_guest": 53}}, "+1": {"nearest_atoms_Å": {"O": [1.91, 1.93, 1.94, 1.99, 2.0]}, "guest_off_its_site_Å": 0.07, "largest_move_of_a_host_atom_Å": 0.08, "the_cell's_moment_μB": 3, "moment_on_the_guest_μB": 2.06, "highest_filled_orbital": {"eV": 0.12, "percent_on_the_guest": 24}, "lowest_empty_orbital": {"eV": 3.76, "percent_on_the_guest": 63}}, "0": {"nearest_atoms_Å": {"O": [1.97, 2.02, 2.02, 2.02, 2.02]}, "guest_off_its_site_Å": 0.03, "largest_move_of_a_host_atom_Å": 0.11, "the_cell's_moment_μB": 2, "moment_on_the_guest_μB": 1.58, "highest_filled_orbital": {"eV": 0.66, "percent_on_the_guest": 40}, "lowest_empty_orbital": {"eV": 5.29, "percent_on_the_guest": 56}}, "-1": {"nearest_atoms_Å": {"O": [2.03, 2.04, 2.09, 2.09, 2.23]}, "guest_off_its_site_Å": 0.16, "largest_move_of_a_host_atom_Å": 0.26, "the_cell's_moment_μB": 1, "moment_on_the_guest_μB": 0.86, "highest_filled_orbital": {"eV": 1.82, "percent_on_the_guest": 68}, "lowest_empty_orbital": {"eV": 5.66, "percent_on_the_guest": 2}}}}}, "structure": {"host": {"relaxed_in": "r²SCAN", "relaxed_by": "our DFT code", "cell": {"a": 3.311, "c": 25.765}, "sites": [["Zn", "3a", 0, 0, 0], ["In", "3a", 0, 0, 0.2157], ["Ga", "3a", 0, 0, 0.4317], ["O", "3a", 0, 0, 0.0977], ["O", "3a", 0, 0, 0.3553], ["O", "3a", 0, 0, 0.5074], ["O", "3a", 0, 0, 0.9235]], "starting_structure": "a calculated one from the Materials Project"}, "defect_in_r²SCAN": {"supercell_vectors_Å": [[-4.966, -8.601, 0.0], [4.966, -8.601, 0.0], [-1.655, -4.779, 8.588]], "the_16_nearest_atoms_from_the_guest_by_charge_Å": {"+2": [["O", -0.01, 0.01, 1.92], ["O", 0.0, 0.0, -1.94], ["O", 0.0, -1.97, -0.03], ["O", 1.7, 0.98, -0.03], ["O", -1.71, 0.99, -0.06], ["Zn", 1.71, 0.98, -2.57], ["Zn", 0.01, -1.97, -2.57], ["Zn", -1.72, 0.99, -2.58], ["Ga", -1.7, -2.89, 0.0], ["Ga", 1.65, 2.92, 0.0], ["Ga", -3.36, -0.02, 0.0], ["Ga", 1.7, -2.9, 0.01], ["Ga", -1.66, 2.92, 0.0], ["Ga", 3.36, -0.02, 0.01], ["In", 1.68, 0.98, 3.08], ["In", -0.01, -1.94, 3.08]], "+1": [["O", -1.69, 0.96, -0.02], ["O", 0.06, -0.04, 1.97], ["O", 0.05, -0.04, -1.98], ["O", 1.78, 0.93, -0.04], ["O", 0.07, -2.02, -0.05], ["Zn", -1.65, 0.94, -2.58], ["Zn", 0.06, -1.99, -2.53], ["Zn", 1.75, 0.93, -2.55], ["Ga", -1.6, 2.88, 0.0], ["Ga", -3.31, -0.08, 0.01], ["Ga", 1.73, 2.85, 0.0], ["Ga", -1.61, -2.93, 0.0], ["Ga", 3.4, -0.07, 0.0], ["Ga", 1.74, -2.93, 0.0], ["In", -1.62, 0.92, 3.08], ["In", 1.74, 0.93, 3.06]], "0": [["O", 0.0, 0.0, 2.02], ["O", 1.75, 1.02, -0.04], ["O", -0.01, -2.03, -0.04], ["O", -1.76, 1.02, -0.06], ["O", 0.0, 0.0, -2.04], ["Zn", -1.68, 0.97, -2.52], ["Zn", 1.67, 0.97, -2.53], ["Zn", -0.01, -1.94, -2.53], ["Ga", 3.34, -0.01, -0.01], ["Ga", 1.67, -2.89, -0.01], ["Ga", -3.34, -0.01, -0.01], ["Ga", -1.66, 2.9, -0.01], ["Ga", -1.69, -2.89, 0.0], ["Ga", 1.66, 2.9, 0.0], ["In", -0.01, -1.92, 3.03], ["In", 1.66, 0.97, 3.03]], "-1": [["O", -0.14, 0.08, 2.04], ["O", -0.3, -2.04, -0.02], ["O", -0.12, 0.07, -2.06], ["O", 1.62, 1.29, -0.02], ["O", -1.92, 1.12, -0.02], ["Ga", 1.42, -2.76, 0.02], ["Zn", 1.48, 1.14, -2.48], ["Ga", 3.1, 0.16, 0.02], ["Zn", -0.25, -1.85, -2.48], ["Zn", -1.81, 1.05, -2.42], ["Ga", -1.96, -2.78, 0.03], ["Ga", 1.43, 3.09, 0.03], ["Ga", -3.51, 0.13, 0.02], ["Ga", -1.86, 2.98, 0.02], ["O", 3.07, -1.77, 0.01], ["In", -0.22, -1.8, 3.04]]}}}, "notes": {"on all the methods": ["Charges from +2 to −2 were calculated, in a supercell of 63 atoms whose images lie 9.9 Å apart. There, at one mean-value k-point, away from Γ, VASP relaxed 52 defect structures with PBEsol, and then, with r²SCAN, the best at each charge that the defect held. A relaxation stops, often at its first step in the second functional, once it is predicted to gain under 4 meV more in the first or 8 meV in the second (16 after its first step), and that gain is counted. One that runs out of steps may have up to 50 meV left. The size correction (after Kumagai and Oba) uses a static permittivity of 9.4 to 13.0 by axis. Of the structures in PBEsol, 24 began from random distortions, at charges of +2, +1, 0 and −1. Where PBEsol left other forms near the best there, the lowest few were relaxed in r²SCAN too. Last, four in PBEsol began from the best structure of a nearby charge. That stage found no clearly lower state that is counted.", "An electron that might trap itself beside it wasn't sought.", "Only the nearest neighbours are listed, so longer bonds may be left out.", "Every value leaves out spin–orbit coupling, which in r²SCAN narrows the host's gap by 0.02 eV (1%).", "The host was relaxed with its symmetry kept. On a coarser k-mesh that both codes took, VASP's gap with the supercell's PAW files differs from our DFT code's in HSE06 by −0.051 eV (−1.7%), and in DD-RSH-CAM by −0.065 eV (−1.5%). The conduction-band bottom is set by our DFT code's gap, so depths below it from VASP's cells would change by as much against VASP's own.", "DD-RSH-CAM's share of exact exchange comes from the electronic permittivity in r²SCAN, and wasn't made self-consistent. Fitted to the screening in the random-phase approximation on r²SCAN's bands, its inverse range is 1.45 Å⁻¹.", "The search can still miss a lower structure. In 91 settled defects of a random sample, twelve further random starting structures at each charge that they held lowered the least energy at some Fermi level by over 0.1 eV in 11, in r²SCAN's first supercell. The median of those falls was 0.4 eV (17% of the gap), and the largest 1.9 eV. Counting unstable charges too, 27 of 424 states fell by over 0.1 eV. This record's values include no such further random structures.", "To scale any error here, 0.1 eV is 3.3% of this crystal's gap in HSE06. The tests and other runs of ours that the methods' notes cite mostly used earlier builds of the programs."], "on r²SCAN": ["Aligned by the mean electrostatic potential, HSE06's valence-band top lies 0.96 eV below r²SCAN's, and its conduction-band bottom 0.32 eV above r²SCAN's, whose gap is 1.76 eV with the supercell's settings. Unless it is said below, a deep level stays put while those edges move, so its depth changes by that edge's shift.", "With r²SCAN, VASP also relaxed the states that are stable or nearly so in a larger supercell, of 175 atoms whose images lie 12.8 Å apart, and corrected them likewise. That changed their energies by +0.02 eV at +2, +0.02 eV at +1, −0.01 eV at 0 and +0.02 eV at −1. The results include those changes, while the structures and the relaxation that follows a capture are the first cell's. Any other charge takes the change of the nearest one that was repeated. Counting from the valence-band top, the first cell alone gave (+2/+1) at 0.71 eV; (+1/0) at 1.49 eV; (0/−1) at 2.85 eV.", "At a charge of 0, with two unpaired electrons and 75% of the atoms' spin on one Rh, it has 5 O at 2.02 to 2.04 Å, where Ga had 5 O at 1.91 to 1.97 Å. At a charge of −1, with one unpaired electron and 82% of the atoms' spin on one Rh, it has 5 O at 2.04 to 2.22 Å, where Ga had 5 O at 1.91 to 1.97 Å, and lies 0.3 Å off the site. At a charge of +1, with three unpaired electrons and 66% of the atoms' spin on one Rh, it has 5 O at 1.94 to 2.02 Å, where Ga had 5 O at 1.91 to 1.97 Å. At a charge of +2, with four unpaired electrons and 55% of the atoms' spin on one Rh, it has 5 O at 1.92 to 1.97 Å, where Ga had 5 O at 1.91 to 1.97 Å.", "These energies put the crystal 22 meV per atom above its competing phases of other formulas, which is within the functional's error, so it is taken as level with them, which narrows the chemical potentials' range or fixes them.", "At a charge of +1 the defect can capture an electron from the conduction-band bottom, which frees 1.57 eV. The atoms then move, by 1.5 amu^½ Å in mass-weighted distance, and give 0.61 eV to phonons, so the emission peaks at 0.96 eV. Of that relaxation, 0.31 eV is the correction for the cell's size, mostly for the ions' polarisation beyond it. The motion and its forces are only those within the cell. By the forces that set off that motion, the phonons' mean energy is 68 meV, and so the Huang–Rhys factor is 9.0. That makes the band 0.48 eV wide at half its height in the cold, and 0.52 eV at 300 K. The two states' parabolas cross 0.37 eV up, which is the classical barrier to capture without light. Any error in HSE06's gap passes into these energies. Stiff modes rule the phonons' mean energy, so the Huang–Rhys factor is a lower bound. This isn't the light of a transition within Rh's own d or f shells, which wasn't calculated. In our tests of an earlier version of this method in GaN, emission peaks were 0.15 to 0.9 eV too low, or 4 to 26% of its gap.", "At a charge of +2 at least one starting structure didn't settle, or moved atoms too far out for this cell, and is left out. Where Rh has a partly filled d or f shell, its levels are less sure, since r²SCAN misplaces such a shell.", "O₂ is taken as no richer than at 1000 K and 1 bar, and all else is at 0 K. With the Fermi level less than 0.15 eV above the valence-band top its energy is below zero, so it would form until it had pushed the Fermi level back.", "At a charge of −2, where it isn't stable, the last carriers may be the band's own, which only so small a cell holds near the defect. The level (+2/+1) lies inside r²SCAN's own valence band, and would leave the gap if it moved with that edge to HSE06's. The level (0/−1) lies inside r²SCAN's own conduction band, and would leave the gap if it moved with that edge to HSE06's. HSE06 often makes so wide a gap too narrow, by a few tenths of an eV or, in the widest, by over 2 eV, so levels may lie further from one edge or both than is given, and one just inside the true gap may be missed. The edges' error also passes into the formation energies of charged states, and of those with a shallow or localised carrier.", "The chemical potentials rest on energies at 0 K in r²SCAN, by our DFT code, of the elements, the host and any competing phases, each relaxed within its symmetry and searched for lower magnetic states in small cells. Those phases were picked from lists of known and predicted crystals by earlier calculations and learned potentials' estimates, so one may have been missed. Unmeasured cells that seem to be only the host with a little of the guest weren't counted.", "The formation energy depends only on the difference between the two chemical potentials, and other pairs may give the same.", "The potentials depend on a compound of which our lists have no measured structure. If it isn't really so stable, the defect would usually cost less."], "on HSE06": ["Our DFT code then relaxed the perfect cell and five of the defect's structures in HSE06, on the same lattice. The perfect cell's atoms moved by up to 0.01 Å, which gained 0.02 eV, and the defect's structures were given the same moves beforehand. The valence-band top and the gap of 3.06 eV are HSE06's by our DFT code for the crystal's own cell, whose atoms were relaxed likewise, but on a k-mesh and with its symmetry kept. That widened the gap by 0.03 eV.", "At each structure's end our DFT code searched for a lower electronic state, with the net spin free. The atoms were held in that search, so it can miss a state that is lower only once they have moved. For the states that count it found none more than 0.03 eV lower.", "With r²SCAN, VASP also relaxed the states that are stable or nearly so in a larger supercell, of 175 atoms whose images lie 12.8 Å apart, and corrected them likewise. That changed their energies by +0.02 eV at +2, +0.02 eV at +1, −0.01 eV at 0 and +0.02 eV at −1. HSE06 wasn't run in that cell, and its energies at those charges are given the same changes. Any other charge takes the change of the nearest one that was repeated.", "As the Fermi level rises through the gap, the defect's charge goes from +2 to +1, then 0, then −1. (+2/+1) lies 0.17 eV above the valence-band top and 2.88 eV below the conduction-band bottom. (+1/0) lies 1.07 eV above the valence-band top and 1.99 eV below the conduction-band bottom. (0/−1) lies 2.81 eV above the valence-band top and 0.24 eV below the conduction-band bottom.", "Counting from the valence-band top, the study from r²SCAN's energies, in HSE06's gap of 3.03 eV on r²SCAN's structure, has (+2/+1) at 0.71 eV; (+1/0) at 1.46 eV; (0/−1) at 2.88 eV.", "At a charge of 0, with two unpaired electrons and 73% of the atoms' spin on one Rh, it has 5 O at 2.01 Å, where Ga had 5 O at 1.91 to 1.97 Å. At a charge of +1, with three unpaired electrons and 64% of the atoms' spin on one Rh, it has 5 O at 1.91 to 2.00 Å, where Ga had 5 O at 1.91 to 1.97 Å. At a charge of −1, with one unpaired electron and 80% of the atoms' spin on one Rh, it has 5 O at 2.03 to 2.22 Å, where Ga had 5 O at 1.91 to 1.97 Å. At a charge of +2, with four unpaired electrons and 54% of the atoms' spin on one Rh, it has 5 O at 1.87 to 1.94 Å, where Ga had 5 O at 1.91 to 1.97 Å.", "The defect's own relaxation in HSE06 gained 0.10 eV at +2, 0.05 eV at +1, 0.03 eV at 0, 0.04 eV at −1 and 0.03 eV at −2.", "At a charge of +1 the defect can capture an electron from the conduction-band bottom, which frees 1.99 eV. The atoms then move, by 1.5 amu^½ Å in mass-weighted distance, and give 0.76 eV to phonons, so the emission peaks at 1.23 eV. Of that relaxation, 0.32 eV is the correction for the cell's size, mostly for the ions' polarisation beyond it. The motion and its forces are only those within the cell. By the forces that set off that motion, the phonons' mean energy is 75 meV, and so the Huang–Rhys factor is 10. That makes the band 0.56 eV wide at half its height in the cold, and 0.59 eV at 300 K. The two states' parabolas cross 0.50 eV up, which is the classical barrier to capture without light. Any error in HSE06's gap passes into these energies. Stiff modes rule the phonons' mean energy, so the Huang–Rhys factor is a lower bound. This isn't the light of a transition within Rh's own d or f shells, which wasn't calculated. This hybrid's light, as it's calculated here, wasn't checked against measurement.", "At a charge of +2 at least one starting structure didn't settle, or moved atoms too far out for this cell, and is left out. Where Rh has a partly filled d or f shell, its levels are less sure, since its starting structures and spins come from semilocal functionals, and a hybrid too can misplace such a shell. That near the valence-band top, and at so high a charge, (+2/+1) may not lie in the gap at all, given the error of the correction for the cell's size.", "HSE06 often makes so wide a gap too narrow, by a few tenths of an eV or, in the widest, by over 2 eV, so levels may lie further from one edge or both than is given, and one just inside the true gap may be missed.", "The search can miss holes that are trapped on separate anions, and the hybrid was given a further start for them only where its notes say so, on one choice of atoms. So a state with several holes may lie lower than any here, by some tenths of an eV or more, which would move or add levels on the valence band's side."], "on DD-RSH-CAM": ["Our DFT code then relaxed the perfect cell and five of the defect's structures in DD-RSH-CAM, on the same lattice. The perfect cell's atoms moved by up to 0.02 Å, which gained 0.06 eV, and the defect's structures were given the same moves beforehand. The valence-band top and the gap of 4.49 eV are DD-RSH-CAM's by our DFT code for the crystal's own cell, whose atoms were relaxed likewise, but on a k-mesh and with its symmetry kept. That widened the gap by 0.06 eV. DD-RSH-CAM's share of exact exchange falls from 100% at short range to 24% at long range, which is the inverse of the crystal's electronic permittivity, and is half way between at 0.3 Å.", "At each structure's end our DFT code searched for a lower electronic state, with the net spin free. The atoms were held in that search, so it can miss a state that is lower only once they have moved. For the states that count it found none more than 0.03 eV lower.", "With r²SCAN, VASP also relaxed the states that are stable or nearly so in a larger supercell, of 175 atoms whose images lie 12.8 Å apart, and corrected them likewise. That changed their energies by +0.02 eV at +2, +0.02 eV at +1, −0.01 eV at 0 and +0.02 eV at −1. DD-RSH-CAM wasn't run in that cell, and its energies at those charges are given the same changes. Any other charge takes the change of the nearest one that was repeated.", "As the Fermi level rises through the gap, the defect's charge goes from +2 to +1, then 0, then −1. (+2/+1) lies 0.86 eV above the valence-band top and 3.63 eV below the conduction-band bottom. (+1/0) lies 1.87 eV above the valence-band top and 2.61 eV below the conduction-band bottom. (0/−1) lies 3.81 eV above the valence-band top and 0.68 eV below the conduction-band bottom.", "Counting from the valence-band top, the study from r²SCAN's energies, in HSE06's gap of 3.0 eV, has (+2/+1) at 0.71 eV; (+1/0) at 1.46 eV; (0/−1) at 2.88 eV. That puts (+2/+1) 2.32 eV, (+1/0) 1.57 eV and (0/−1) 0.15 eV below HSE06's conduction-band bottom.", "At a charge of 0, with two unpaired electrons and 76% of the atoms' spin on one Rh, it has 5 O at 1.97 to 2.02 Å, where Ga had 5 O at 1.91 to 1.96 Å. At a charge of +1, with three unpaired electrons and 69% of the atoms' spin on one Rh, it has 5 O at 1.91 to 2.00 Å, where Ga had 5 O at 1.91 to 1.96 Å. At a charge of −1, with one unpaired electron and 83% of the atoms' spin on one Rh, it has 5 O at 2.03 to 2.23 Å, where Ga had 5 O at 1.91 to 1.96 Å. At a charge of +2, with four unpaired electrons and 58% of the atoms' spin on one Rh, it has 5 O at 1.84 to 1.95 Å, where Ga had 5 O at 1.91 to 1.96 Å.", "The defect's own relaxation in DD-RSH-CAM gained 0.24 eV at +2, 0.07 eV at +1, 0.03 eV at 0, 0.07 eV at −1 and 0.07 eV at −2.", "At a charge of +1 the defect can capture an electron from the conduction-band bottom, which frees 2.61 eV. The atoms then move, by 1.5 amu^½ Å in mass-weighted distance, and give 0.86 eV to phonons, so the emission peaks at 1.75 eV. Of that relaxation, 0.34 eV is the correction for the cell's size, mostly for the ions' polarisation beyond it. The motion and its forces are only those within the cell. By the forces that set off that motion, the phonons' mean energy is 78 meV, and so the Huang–Rhys factor is 11. That makes the band 0.61 eV wide at half its height in the cold, and 0.64 eV at 300 K. The two states' parabolas cross 0.89 eV up, which is the classical barrier to capture without light. Any error in DD-RSH-CAM's gap passes into these energies. Stiff modes rule the phonons' mean energy, so the Huang–Rhys factor is a lower bound. This isn't the light of a transition within Rh's own d or f shells, which wasn't calculated. This hybrid's light, as it's calculated here, wasn't checked against measurement.", "At a charge of +2 at least one starting structure didn't settle, or moved atoms too far out for this cell, and is left out. Where Rh has a partly filled d or f shell, its levels are less sure, since its starting structures and spins come from semilocal functionals, and a hybrid too can misplace such a shell.", "In our tests on oxides of Zn, Cd or main-group metals, DD-RSH-CAM's gap was usually wider than the measured one, in nine of them by 0.7 eV on average. So this gap may be too wide, and levels may lie nearer one edge or both than is given.", "The search can miss holes that are trapped on separate anions, and the hybrid was given a further start for them only where its notes say so, on one choice of atoms. So a state with several holes may lie lower than any here, by some tenths of an eV or more, which would move or add levels on the valence band's side."]}, "run_times": ["HSE06 single point, with a search for lower states, in our DFT code (63 atoms): 171 s on 8 vCPUs (AMD EPYC).", "HSE06 relaxation, with a search for lower states, in our DFT code, 6 runs (63 atoms): 124 to 896 s each on 8 vCPUs (AMD EPYC).", "HSE06 band edges of the host in our DFT code (7 atoms): 11 s on 16 vCPUs (AMD EPYC).", "HSE06 relaxation of the host's own cell in our DFT code (7 atoms): 36 s on 8 vCPUs (AMD EPYC).", "HSE06 band edges of the host in our DFT code (7 atoms): 19 s on 8 vCPUs (AMD EPYC).", "DD-RSH-CAM single point, with a search for lower states, in our DFT code (63 atoms): 296 s on 8 vCPUs (AMD EPYC).", "DD-RSH-CAM relaxation, with a search for lower states, in our DFT code, 6 runs (63 atoms): 214 to 1,890 s each on 8 vCPUs (AMD EPYC, Intel Xeon).", "DD-RSH-CAM band edges of the host in our DFT code (7 atoms): 19 s on 16 vCPUs (AMD EPYC).", "DD-RSH-CAM relaxation of the host's own cell in our DFT code (7 atoms): 60 s on 8 vCPUs (AMD EPYC).", "DD-RSH-CAM band edges of the host in our DFT code (7 atoms): 63 s on 8 vCPUs (Intel Xeon).", "HSE06 single point, with a search for lower states, in our DFT code (63 atoms): 17 s on one H200.", "DD-RSH-CAM single point, with a search for lower states, in our DFT code (63 atoms): 33 s on one H100.", "HSE06 single point of a reference in our DFT code, 2 runs (1 to 4 atoms): 18 to 37 s each on 8 vCPUs (AMD EPYC).", "r²SCAN single point, with a search for lower states, in our DFT code, 5 runs (63 atoms): 30 to 85 s each on 8 vCPUs (AMD EPYC).", "r²SCAN single point of a reference in our DFT code, 2 runs (1 to 4 atoms): 3 to 4 s each on 8 vCPUs (AMD EPYC)."]}